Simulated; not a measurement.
{"what": "The least recoil energy that knocks Ru off a surface, as in sputtering and in the ion step of plasma atomic layer etching", "surface": "bare Ru(0001), then modified (added O: 1 in the cell, or 1.3 per nm²)", "kick": "It's given to the Ru atom, along the outward normal.", "series": "Other records change the material, its ending, the modifier, its coverage, the kicked atoms or the angle.", "method": "Born–Oppenheimer molecular dynamics in plane-wave PAW DFT, with r²SCAN in VASP, a cutoff of 400 eV and no dipole correction. It has a shifted 2×2 mesh, Gaussian smearing of 0.2 eV, whose free energy it follows, and the PAW files O and Ru.", "search": "The kicked atoms are given one common velocity, and the rest start still, at 0 K. Velocity Verlet moves them on VASP's forces, with no thermostat and a time step that keeps each move under about 0.1 Å. As bonds stretch, the electrons are solved again from spin-polarised starts, and a lower state is taken. A trial near the threshold then goes back to about where that state became the lower. The energy that it still gains is added to the outward motion of the kicked atoms and their ligands. A trial ends once the leading atom has turned back, or has come clear, with whatever it carries, by 2.5 Å more than the covalent radii's sum and at least 4 Å, or by 0.8 Å less once it's over the whole slab and pulled by under 0.2 eV/Å. One that does neither in 1.6 ps or 700 steps, or that nears the slab's next image, counts as not leaving. One that is clear counts as leaving if it has energy to spare. That is its kinetic energy along the normal, less the binding that remains and the numerical drift of the total energy, of which a hot molecule, or one with atoms that weren't kicked, is charged only its rise's share. The binding comes from the slab and the fragment calculated apart, each neutral and as it stands. Kicks are tried until one that takes it off and one that doesn't lie within 6%. That assumes that a stronger kick never does less, which can fail where the atom runs into others or can take them with it. Where that seemed likely, a weaker kick was tried too.", "limits": "This is one site and one direction, and counts only the first flight. What leaves is taken to be neutral, and the electrons stay in their lowest state that was found. Their total spin is free to change, which a real flight may be too quick for, and would then cost more. There are no vibrations, which would spread the threshold, and no spin–orbit coupling, which would lower it for a heavy open-shell atom. It isn't the ion energy at which sputtering begins, since an ion passes on only part of its energy, and that has to be turned outwards.", "check_against_measurements": "Three thresholds in r²SCAN were checked against electron-beam damage. A threshold's largest part is the energy to free an atom, which was checked by 24 elements' cohesive energies, without zero-point or spin–orbit terms. In r²SCAN those are a mean of 0.36 eV (6%) off, and the differences between elements 0.51 eV (25%), of which 94% have the right sign. The three thresholds meet the marks that were set beforehand, but those differences miss theirs, of 20%, so a comparison between elemental solids is rough. Ru's own cohesive energy is 6.36 eV, 5.7% under the measured one (Kittel, 2005). Its bonds to other elements weren't checked.", "slab": "Ru₆₀O, over 76 Å². The slab was cut from the bulk crystal, with 5 atomic layers. The lowest 2 are held at the bulk's places. The modified layer is the lowest, in r²SCAN+rVV10 in our DFT code, of those that learned potentials proposed after 7,012 trial structures. A plasma leaves a layer that is less ordered, and often thicker. Its lattice is r²SCAN+rVV10's, from our DFT code. Its free atoms were relaxed in r²SCAN in VASP, to a largest force of 0.03 eV/Å.", "threshold_in_r²SCAN": {"eV": 9.01, "between_eV": [8.903, 9.393], "found": "where the spare energy vanishes, by interpolation", "the_Ru_leaves_just_above_it_as": "Ru", "ratio_to_the_frozen_removal_energy": 1.08}, "the_kicked_atoms": {"about": "In r²SCAN, before the kick. Bonds are judged by distance, up to 1.25 times the covalent radii's sum, but none is counted between a compound's cations, and only one for an H on a non-metal. Bader's charges scatter by about 0.1 e between like atoms.", "kicked_mass_Da": 101.1, "depth_of_the_Ru_under_the_highest_atom_Å": 1.09, "bonds_to_the_rest_Å": {"Ru–Ru": [2.57, 2.57, 2.59, 2.59, 2.75, 2.75, 2.76, 2.89, 2.89], "Ru–O": [2.0]}, "in_the_way": "Going straight, a kicked Ru would pass 1.68 Å from O 60. They're 2.00 Å apart at rest, and their covalent radii sum to 2.12. So it probably has to squeeze past, and the threshold may not be a measure of its bonds alone.", "Bader_charges_e": {"the_kicked_Ru": 0.21, "mean_of_the_atoms_that_hold_it": {"O": -0.86, "Ru": 0.05}}}, "frozen_removal_energy": {"about": "The energy to take the kicked atoms far away with every atom frozen, theirs and the slab's, as single points on the r²SCAN structure. The slab and the free atoms are each neutral, and each the lowest that a few starting spins led to. The other methods start from r²SCAN's electronic states, and only rVV10 has long-range dispersion. Nothing relaxes, so it's more than a desorption energy.", "eV": {"r²SCAN": 8.38, "r²SCAN+rVV10": 8.81, "PBEsol": 10.05, "RPBE": 7.64}, "the_methods": "agree that it costs energy", "spread_eV": 2.41, "spread_%_of_r²SCAN's": 28.7, "moments_in_r²SCAN_μB": {"free Ru": 4, "the slab that is left": 0.0}}, "trials_in_r²SCAN": [{"kick_eV": 8.903, "outcome": "Ru comes clear, but would fall back", "after_fs": 292, "steps_calculated": 101, "highest_rise_Å": 4.58, "kinetic_energy_along_the_normal_eV": 0.12, "binding_that_remains_eV": 0.19, "spare_eV": -0.11, "gained_by_changes_of_spin_state_eV": 0.03, "drift_of_the_total_energy_%_of_the_kick": 0.4}, {"kick_eV": 9.393, "outcome": "Ru leaves", "after_fs": 218, "steps_calculated": 77, "highest_rise_Å": 4.62, "kinetic_energy_along_the_normal_eV": 0.63, "binding_that_remains_eV": 0.2, "spare_eV": 0.39, "gained_by_changes_of_spin_state_eV": 0.03, "drift_of_the_total_energy_%_of_the_kick": 0.5}, {"kick_eV": 12.03, "outcome": "Ru leaves", "after_fs": 138, "steps_calculated": 54, "highest_rise_Å": 4.6, "kinetic_energy_along_the_normal_eV": 3.38, "binding_that_remains_eV": 0.18, "spare_eV": 3.16, "gained_by_changes_of_spin_state_eV": 0.03, "drift_of_the_total_energy_%_of_the_kick": 0.3}], "the_slowest_flight_that_left": {"about": "In r²SCAN, after the kick of 9.393 eV. The rise, the kinetic energy and the pull are along the normal, for the centre of mass of the kicked atoms with any ligands that hung on them, less any that have broken away. Their moment is that within the PAW spheres, which hold only part of it.", "columns": ["fs", "rise_Å", "kinetic_energy_eV", "the_cell's_potential_energy_eV", "pull_back_eV_per_Å", "moment_μB"], "rows": [[13.97, 0.57, 7.9, 1.31, 3.74, 0.0], [25.96, 1.02, 6.62, 2.2, 2.29, 2.12], [41.66, 1.55, 5.38, 3.69, 2.58, 2.73], [59.2, 2.07, 3.98, 5.13, 2.64, 2.93], [77.2, 2.53, 2.89, 6.25, 2.16, 3.01], [101.2, 3.04, 1.88, 7.18, 1.8, 3.04], [131.2, 3.54, 1.18, 7.81, 0.96, 3.15], [167.2, 4.03, 0.82, 8.24, 0.49, 3.25], [209.2, 4.52, 0.66, 8.25, 0.24, 3.3]], "hardest_pull_eV_per_Å": 3.75, "at_a_rise_of_Å": 0.48, "as_Ru_comes_clear": {"angle_from_the_normal_deg": 23, "kinetic_energy_of_its_sideways_motion_eV": 0.11, "kinetic_energy_of_the_slab_eV": 0.36, "largest_move_of_an_atom_of_the_slab_Å": 0.42}}, "least_energy_of_a_particle_that_could_give_the_kick": {"about": "By the kinematics of one elastic head-on collision, from the r²SCAN threshold. They hold only for one direct hit from behind the atom, as by an electron that has crossed a thin foil, and aren't thresholds for a plasma's ions.", "an_ion_eV": {"He": 61.5, "Ne": 16.2, "Ar": 11.1, "Kr": 9.09, "Xe": 9.16}, "an_electron_keV": 317.0}, "tests_of_the_method": {"The frozen removal energy in r²SCAN on a shifted 4×4 mesh": {"eV": 8.38, "difference_eV": 0.0, "difference_%": 0.0}}, "structure": {"about": "In Å, with atoms counted from 0.", "cell": [[9.343, 0.0, 0.0], [-4.671, 8.091, 0.0], [0.0, 0.0, 23.6]], "symbols": ["Ru", "Ru", "Ru", "Ru", "Ru", "Ru", "Ru", "Ru", "Ru", "Ru", "Ru", "Ru", "Ru", "Ru", "Ru", "Ru", "Ru", "Ru", "Ru", "Ru", "Ru", "Ru", "Ru", "Ru", "Ru", "Ru", "Ru", "Ru", "Ru", "Ru", "Ru", "Ru", "Ru", "Ru", "Ru", "Ru", "Ru", "Ru", "Ru", "Ru", "Ru", "Ru", "Ru", "Ru", "Ru", "Ru", "Ru", "Ru", "Ru", "Ru", "Ru", "Ru", "Ru", "Ru", "Ru", "Ru", "Ru", "Ru", "Ru", "Ru", "O"], "positions": [[-1.557, 5.394, 2.0], [3.114, 0.0, 2.0], [0.779, 1.348, 2.0], [0.779, 4.045, 2.0], [0.779, 6.742, 2.0], [3.114, 2.697, 2.0], [3.114, 5.394, 2.0], [7.786, 0.0, 2.0], [5.45, 1.348, 2.0], [5.45, 4.045, 2.0], [-3.893, 6.742, 2.0], [-1.557, 2.697, 2.0], [-0.779, 4.045, 4.126], [-0.779, 6.742, 4.126], [1.557, 0.0, 4.126], [1.557, 2.697, 4.126], [1.557, 5.394, 4.126], [3.893, 1.348, 4.126], [3.893, 4.045, 4.126], [3.893, 6.742, 4.126], [6.228, 0.0, 4.126], [6.228, 2.697, 4.126], [-3.114, 5.394, 4.126], [-0.779, 1.348, 4.126], [-1.557, 5.391, 6.253], [3.112, -0.004, 6.249], [0.773, 1.34, 6.241], [0.775, 4.033, 6.256], [0.774, 6.733, 6.241], [3.112, 2.69, 6.25], [3.114, 5.385, 6.259], [7.777, -0.009, 6.256], [5.445, 1.343, 6.25], [5.448, 4.042, 6.245], [-3.896, 6.741, 6.253], [-1.565, 2.692, 6.259], [-0.777, 4.054, 8.401], [-0.788, 6.757, 8.414], [1.574, -0.001, 8.415], [1.572, 2.705, 8.416], [1.564, 5.393, 8.396], [3.896, 1.353, 8.347], [3.885, 4.038, 8.415], [3.9, 6.748, 8.402], [6.228, 0.016, 8.416], [6.226, 2.687, 8.415], [-3.108, 5.405, 8.395], [-0.782, 1.354, 8.396], [-1.583, 5.425, 10.469], [3.056, -0.101, 10.535], [0.707, 1.334, 10.439], [0.816, 4.046, 10.466], [0.802, 6.673, 10.439], [3.06, 2.788, 10.527], [3.095, 5.361, 10.463], [7.767, 0.033, 10.466], [5.555, 1.347, 10.527], [5.488, 4.111, 10.445], [-3.853, 6.735, 10.469], [-1.577, 2.664, 10.463], [3.897, 1.356, 11.625]], "held_atoms": [0, 1, 2, 3, 4, 5, 6, 7, 8, 9, 10, 11, 12, 13, 14, 15, 16, 17, 18, 19, 20, 21, 22, 23], "kicked_atoms": [49], "direction_of_the_kick": [0, 0, 1], "moves_of_over_0.2_Å_by_the_end_of_the_trial_at_9.393_eV": {"Ru 49": [-0.42, -0.74, 4.62], "O 60": [0.19, 0.33, 0.17]}}, "run_times": ["r²SCAN relaxation in VASP (61 atoms): 977 s on 32 vCPUs (AMD EPYC).", "single point in VASP (r²SCAN), 7 runs (60 to 61 atoms): 254 to 1,447 s each on 32 vCPUs (AMD EPYC, Intel Xeon).", "single points of a free atom or molecule in VASP, in several spin states (r²SCAN) (1 atoms): 631 s on 16 vCPUs (AMD EPYC).", "a leg of a r²SCAN trajectory in VASP, 13 runs (61 atoms): 1,899 to 6,863 s each on 32 vCPUs (AMD EPYC, Intel Xeon).", "single points in VASP (r²SCAN, r²SCAN+rVV10, PBEsol, RPBE), 2 runs (60 to 61 atoms): 303 to 483 s each on 32 vCPUs (AMD EPYC).", "single points of a free atom or molecule in VASP, in several spin states (r²SCAN, r²SCAN+rVV10, PBEsol, RPBE) (1 atoms): 620 s on 16 vCPUs (AMD EPYC).", "r²SCAN single point in VASP, with Bader's charges by critic2 (61 atoms): 266 s on 32 vCPUs (AMD EPYC)."]}